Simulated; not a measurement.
{"formula": "Ni4IrPt4", "space_group": "I4/mmm", "property": "magnetic ground state among collinear orders", "method": {"name": "r²SCAN", "program": "dft", "known_error": "On metals of V to Ni other than oxides and halides in our tests, it told rightly whether a magnet has a net moment or is an antiferromagnet in 82 of 96, made strong magnets' net moments 14% too large on average, and gave moments to 13 of 22 that have no magnetic order. Its competing phases and elements may have used any of our builds. Put on one zero, their energies agreed within 0.13 meV per atom in nine of ten, but about one magnetic run in fifty ended in another state."}, "notes": ["The moments are spins alone, and a site's is that within a sphere whose radius is about 0.4 of its atom's shortest bond.", "The values with spin–orbit coupling rest on a further run, with no atom moved and the spins started along c. All the others leave it out.", "Moments that are too large can reverse the polarisation's sign, as they do in iron.", "In our tests r²SCAN made most magnetic metals' net moments too large, a few by over half. A weak moment can be several times too large, and even a large one may not be real.", "The magnetic orders were compared without spin–orbit coupling, which is strong on Ir, and can change which is lowest."], "caution": "Some of these results are doubtful; see the notes after them.", "values": {"magnetic_order": "ferromagnetic", "kind_of_order_is_decided_in_this_method": true, "net_moment_μB_per_formula_unit": 6.24, "magnetisation_T": 0.61, "site_moments_μB": {"Ni": 0.98, "Ir": 1.04, "Pt": 0.4}, "spin_polarisation_at_fermi_level_percent": -57, "with_spin_orbit": {"sizes_of_spin_moments_μB": {"Ni": 0.92, "Ir": 0.88, "Pt": 0.34}, "net_spin_moment_μB_per_formula_unit": 5.62}, "without_it_on_the_same_k_points": {"sizes_of_spin_moments_μB": {"Ni": 0.96, "Ir": 0.97, "Pt": 0.37}, "net_spin_moment_μB_per_formula_unit": 6.0}, "list_of_orders": [{"order": "parallel spins", "energy_meV_per_magnetic_atom": 0}, {"order": "spins opposed in none of the Ni–Ni pairs at 2.61 Å and all at 2.73 Å (0.1 μB on Pt)", "energy_meV_per_magnetic_atom": 28}, {"order": "spins opposed in none of the Ni–Ni pairs at 2.61 Å and half at 2.73 Å (0.8 μB on Ni, 0.1 μB on Ir and no moment on Pt)", "energy_meV_per_magnetic_atom": 89}, {"order": "spins opposed in all of the Ni–Ni pairs at 2.61 Å and none at 2.73 Å (0.6 μB on Ni, no moment on Ir and no moment on Pt)", "energy_meV_per_magnetic_atom": 102}]}, "structure": {"cell": {"a": 8.036, "c": 3.719}, "sites": [["Ni", "8h", 0.3379, 0.3379, 0], ["Ir", "2a", 0, 0, 0], ["Pt", "8i", 0.3243, 0, 0]], "relaxed_in": "r²SCAN", "starting_structure": "a calculated one from the Alexandria database"}, "ground_state": {"method": "r²SCAN", "program": "dft", "energy_above_hull_meV_per_atom": 60}, "notes_on_the_results": {"notes": ["By their coarse meshes of k-points, the list's energies can be several meV off.", "The polarisation is averaged over about 0.1 eV, and is negative since it favours the minority spin.", "This is the lowest state found from 11 collinear starts. The list's distances and energies, per Ni or Ir atom, are from rougher runs with fewer k-points, on the structure relaxed from parallel spins. With the two compared states relaxed and with the full k-points, the best other state lies 28 meV per Ni or Ir atom higher. The list leaves out the state without moments, which lies at +110."]}}